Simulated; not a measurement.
{"formula": "(H3O)ClO4", "space_group": "P2_1/c", "property": "spin–orbit splittings at the band edges", "method": {"name": "r²SCAN with spin–orbit coupling", "program": "dft", "known_error": "In our tests on 11 semiconductors with no atom heavier than tellurium, r²SCAN's split-off energies were typically 5% under the measured ones (in Carrier and Wei, arXiv:cond-mat/0403409), while its gaps are usually too narrow, and its spin splittings have had only one test against measurement (Sakano et al., arXiv:1205.3005)."}, "notes": ["The bands, and so the gap, were made self-consistent with spin–orbit coupling, with no atom moved.", "The crystal has an inversion, which with time reversal keeps every level twofold, so no band's spins are split.", "Coordinates of k are in the reciprocal axes of the conventional cell.", "The remaining notes are on the crystal's structure and ground state.", "In a crystal of molecules, the gap in r²SCAN+rVV10 was typically 35 to 45% narrower than by G₀W₀ in our tests."], "caution": "The crystal's structure or ground state is in some doubt; see the notes after the results.", "values": {"r²SCAN_gap_without_the_coupling_eV": 6.62, "r²SCAN_gap_with_the_coupling_eV": 6.62, "valence_top_at": "near k = (0.08, 0, 0.17)", "conduction_bottom_at": "Γ", "valence_spin_splitting_meV": 0, "valence_spin_splitting_coefficient_α_eV_Å": 0, "conduction_spin_splitting_meV": 0, "conduction_spin_splitting_coefficient_α_eV_Å": 0}, "structure": {"cell": {"a": 5.27, "b": 9.154, "c": 8.422, "beta": 120.2}, "sites": [["H", "4e", 0.0632, 0.1024, 0.1752], ["H", "4e", 0.1048, 0.2253, 0.7374], ["H", "4e", 0.1697, 0.677, 0.2764], ["Cl", "4e", 0.4403, 0.0307, 0.7177], ["O", "4e", 0.0416, 0.695, 0.331], ["O", "4e", 0.243, 0.5515, 0.6898], ["O", "4e", 0.301, 0.0993, 0.5415], ["O", "4e", 0.3287, 0.0928, 0.8305], ["O", "4e", 0.3841, 0.6261, 0.2014]], "relaxed_in": "r²SCAN+rVV10", "starting_structure": "a calculated one from the Materials Project"}, "ground_state": {"method": "r²SCAN+rVV10", "program": "dft", "energy_above_hull_meV_per_atom": 63, "magnetic_order": "none"}, "notes_on_the_results": {"notes": ["Without the coupling, neither edge is a threefold level that lies clear of the other bands, so no split-off energy is given.", "The remaining notes are on the crystal's structure and ground state.", "Learned potentials relaxed some other structures of this formula and put them higher, and DFT didn't calculate them, so one may still be lower."]}, "run_times": {"this_property": ["r²SCAN single point (36 atoms, 36 k-points): 20 s on 4 vCPUs (Intel Xeon).", "r²SCAN single point (36 atoms, 120 k-points): 11 s on 16 vCPUs (Intel Xeon).", "r²SCAN single point with band energies, 2 runs (36 atoms, 36 k-points): 9 s (bands at 20 k-points) and 15 s (bands at 75 k-points) on 16 vCPUs (Intel Xeon).", "r²SCAN+SOC single point with band energies (36 atoms, 36 k-points, with a search for the band edges over many further k-points): 19 s on 16 vCPUs (Intel Xeon).", "Together these used 16 vCPU-minutes."]}}